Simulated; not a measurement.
{"material": "amorphous Fe₇₅B₂₀W₅", "nominal_atomic_percent": {"B": 20.0, "Fe": 75.0, "W": 5.0}, "how_its_cells_were_made": "The learned potential PET-OMat-S 1.0 cooled 4 melts of about 100 atoms (starting temperature 2500 to 2600 K) at 68 to 72 K/ps, with its pressure corrected to DFT's, to 45% of their starting temperature, and then to 300 K in a few ps. VASP, in r²SCAN at one k-point, with collinear spin from a ferromagnetic start, then relaxed each glass's atoms and volume at 0 K. So fast a quench leaves more disorder than a real glass has, and the composition may really crystallise or unmix.", "cell": "Number 2 of 4. One cell's values scatter about the glass's.", "atoms_in_the_cell": {"B": 20, "Fe": 75, "W": 5}, "structure": {"method": "A learned potential's quench, relaxed in r²SCAN by VASP.", "cubic_cell_side_angstrom": 10.269, "positions_angstrom": {"B": [[8.02, 5.07, 9.78], [2.89, 7.04, 3.18], [7.31, 6.27, 6.79], [3.38, 8.54, 2.41], [0.57, 6.03, 1.17], [4.38, 7.01, 5.92], [3.67, 3.52, 0.06], [5.59, 3.27, 7.48], [3.65, 0.5, 9.86], [5.19, 3.92, 4.35], [8.52, 3.29, 7.3], [1.23, 5.16, 7.84], [9.27, 9.6, 6.53], [3.33, 1.39, 3.05], [8.9, 3.06, 2.52], [10.0, 5.06, 4.81], [0.33, 9.83, 2.69], [1.04, 1.02, 8.04], [8.67, 2.4, 0.89], [4.0, 5.24, 0.34]], "Fe": [[2.26, 1.99, 9.69], [9.43, 3.2, 5.54], [3.27, 5.86, 7.21], [6.14, 3.1, 10.16], [6.9, 2.95, 5.85], [6.18, 7.09, 4.92], [6.0, 8.16, 9.84], [1.4, 1.01, 3.83], [4.61, 10.14, 2.7], [2.04, 5.17, 9.78], [10.04, 1.39, 2.06], [7.11, 4.62, 7.97], [10.2, 7.8, 2.33], [0.23, 7.51, 9.89], [0.06, 9.6, 0.67], [1.11, 9.72, 6.35], [2.17, 2.67, 1.72], [4.64, 4.64, 8.69], [9.94, 5.37, 9.26], [9.49, 5.52, 6.88], [7.0, 1.81, 8.15], [8.35, 9.84, 2.27], [9.34, 1.29, 7.27], [8.03, 8.07, 6.12], [8.6, 3.18, 9.32], [5.91, 0.36, 0.11], [1.01, 7.26, 7.56], [5.36, 1.85, 3.98], [6.56, 9.74, 4.08], [7.92, 5.38, 5.06], [5.63, 7.06, 7.73], [5.54, 5.09, 6.15], [8.17, 0.73, 10.04], [10.09, 7.2, 5.03], [1.16, 6.0, 3.46], [6.95, 1.67, 1.99], [4.06, 9.03, 0.57], [4.31, 1.74, 1.17], [4.96, 3.95, 2.09], [4.75, 9.66, 8.45], [4.43, 6.73, 1.79], [4.57, 2.06, 8.81], [2.3, 7.16, 5.35], [1.79, 8.85, 3.76], [5.34, 1.11, 6.53], [8.14, 7.02, 8.63], [0.07, 1.46, 9.86], [3.49, 0.39, 5.03], [3.9, 5.54, 4.31], [9.55, 9.66, 4.49], [2.06, 7.57, 1.15], [3.04, 0.87, 7.41], [8.18, 8.64, 0.24], [7.34, 9.53, 8.1], [8.61, 6.42, 0.99], [2.61, 5.07, 1.9], [3.61, 7.16, 9.33], [7.59, 4.18, 1.35], [8.46, 1.56, 4.03], [4.03, 3.14, 6.05], [0.35, 3.24, 8.07], [6.4, 5.77, 2.9], [5.53, 9.01, 6.22], [3.04, 3.22, 3.95], [3.26, 8.48, 7.03], [4.25, 8.3, 4.27], [1.35, 2.01, 6.02], [9.78, 9.42, 8.49], [2.23, 0.1, 1.54], [0.54, 3.3, 3.59], [9.2, 5.22, 2.95], [7.19, 3.59, 3.61], [7.58, 0.43, 5.93], [2.65, 3.51, 7.99], [6.21, 8.35, 1.97]], "W": [[1.97, 9.44, 9.16], [6.09, 5.88, 0.06], [0.09, 3.88, 0.97], [8.08, 7.61, 3.48], [1.61, 4.58, 5.75]]}}, "density": {"method": "The volume that VASP's r²SCAN gave after the learned potential's quench.", "known_error": "Against 31 measured amorphous metals it was 3% high on average, and its root-mean-square error in a change was 9%.", "g_per_cm3": 8.16}}